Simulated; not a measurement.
{"material": "amorphous SiO₂/largely crystalline HfO₂ with an oxide layer of Zr, at 3.6×10¹⁴ cations/cm²", "family": "thinner and thicker dipole layers between amorphous silica and largely crystalline hafnia", "design": {"dopant": "Zr", "codopant": null, "share": 50, "cations": 4}, "added_cations_1e14_per_cm2": {"Zr": 3.63}, "method": "Learned potentials made this structure. NEP89 quenched the two films, and PET-MAD relaxed them, and then, with every mass set to 25 u, melted the middle of the stack at 5000 K, held it at 3200 K for 4.5 ps, cooled it to 1400 K in 9 ps and then to 100 K, and relaxed it. r²SCAN at 500 eV (PAW, Γ point, dipole correction) then relaxed it for up to 12 steps, towards 0.12 eV/Å. Atoms tagged 0 stayed where the potentials put them, and those tagged 2 moved as one body. The undoped stacks' and crystalline oxides' values were calculated beforehand in the DFT code, with the same PAW files. A threshold shift is the vacuum step of a blank, which is the same stack with a layer of HfO₂, less this stack's. The blank's layer has as many cations as this one. What HSE06 adds to the blank is taken from a blank with eight. No cell was tested for whether bonds still join the silica to the hafnia.", "check_against_measurements": "At this dose the method failed its check. With La, Al and Y, mean shifts from the blank were 0.165 V off, where predicting no shift gives 0.166, though the three came out in the measured order. From the stack with no layer, which wasn't the check's zero, they were 0.05 V off. The measured values were interpolated or scaled from other doses, and the other elements and quantities are unchecked at this one. No measured shift was compared for Zr.", "limits": "There is no silicon channel, gate metal or fixed charge, and the layer was put at the interface by hand. The potentials have no explicit long-range electrostatics. PET-MAD's energies favour large dipoles more than r²SCAN's do, so it probably exaggerates differences between layers. The slab's free faces can set its gap. The melt's height is fixed by an assumed volume for each oxide, which the added thickness mostly repeats.", "note": "This is one small glass. Its step scatters from glass to glass by 0.6 to 1.2 V, depending on the layer, so only the mean of many is a prediction. A state's shares are as the DFT code divides it among the atoms, and another division would give other shares.", "zero_of_the_shifts": "The blank only adds HfO₂ to HfO₂, which should shift nothing, yet its vacuum step lies 0.21 ± 0.05 V from that of the stack with no layer, for an unknown cause. So the zero of these shifts is unsure by about that much, and those from the blank were mostly more negative than the measured ones. This layer's mean shift is negative from the blank and positive from the stack with no layer, so the calculation doesn't show which way it moves a threshold.", "threshold_shift_of_all_cells_V": {"mean": -0.005, "standard_error": 0.066, "cells": 126, "mean_from_the_stack_with_no_layer": 0.207}, "r2SCAN": {"vacuum_step_hafnia_less_silica_eV": -2.177, "slab_gap_eV": 4.056, "highest_filled_state_shares": {"Si": 0.03, "O": 0.95, "Hf": 0.01, "Zr": 0.0}, "lowest_empty_state_shares": {"Si": 0.0, "O": 0.4, "Hf": 0.54, "Zr": 0.06}, "threshold_shift_V": 0.204, "largest_force_left_eV_per_angstrom": 0.09, "dopants": {"Zr": {"effective_coordination_number": 4.9, "oxygen_bond_angstrom": 2.042, "share_of_its_oxygens_on_Si": 0.39, "share_of_its_oxygens_on_Hf": 0.83}}, "Si_O_Si_bridges": 40, "oxygens_on_one_Si": 16, "O_O_bonds": 0}, "structure_from_the_learned_potentials": {"cell_angstrom": [10.5, 10.5, 28.0], "elements": "Si O O O O O Si Si Si O O Si O O O O Si O Si O O Si Si O O O Si O O Si O O Si Si O Si O Si O O Si Si Si O O O O O Si O O O O O O O O O Si O O O Si O Si O Si O O O Si O Hf Hf Hf O O O O O O O O O O O O Hf Hf Hf O O Hf Hf Hf O Hf Hf O Hf Hf O O O O O Hf O O O Hf Hf O Hf O O O Hf O Hf O O O O O O O O Hf O O O O O O Hf Hf Hf O Hf O O O O Zr O Zr O O O O O Zr Zr O O", "tags": "111000101110100101011000000101000111100011001001010100101011011010010101222211222112211111121122212121211122111121112212211112222212212122211122111111111111", "positions_angstrom": [[6.546, 8.851, 12.076], [8.865, 5.36, 10.04], [4.297, 0.4, 9.953], [1.648, 9.165, 5.744], [3.771, 7.743, 5.367], [7.476, 1.032, 6.008], [1.302, 2.197, 14.048], [8.667, 5.42, 8.421], [4.732, 6.776, 15.058], [1.048, 1.881, 12.467], [6.419, 4.858, 12.285], [5.131, 8.196, 6.154], [6.248, 6.974, 15.426], [7.151, 5.95, 8.301], [3.136, 3.356, 7.31], [4.994, 9.072, 11.651], [9.757, 3.975, 6.398], [9.904, 4.934, 15.54], [4.71, 3.02, 7.282], [4.009, 4.825, 11.307], [2.095, 4.417, 9.394], [0.182, 9.459, 6.36], [2.316, 7.725, 6.063], [6.136, 0.165, 8.03], [9.752, 8.157, 6.023], [8.655, 4.036, 7.587], [6.038, 0.501, 6.47], [2.403, 9.501, 11.617], [9.465, 2.635, 5.593], [2.686, 5.423, 10.544], [4.958, 1.707, 6.344], [1.26, 6.576, 5.644], [10.224, 6.617, 6.208], [3.868, 10.192, 11.382], [1.416, 3.838, 14.14], [4.861, 4.988, 12.657], [2.493, 2.01, 18.921], [5.891, 5.716, 7.312], [1.317, 1.88, 8.611], [0.708, 3.971, 7.115], [5.57, 1.203, 9.265], [2.049, 7.836, 15.399], [0.189, 0.71, 8.77], [9.818, 6.382, 7.78], [8.926, 1.646, 12.053], [0.458, 9.828, 7.936], [9.933, 0.17, 5.645], [3.898, 0.861, 12.477], [9.016, 1.282, 6.361], [9.42, 4.447, 12.815], [6.062, 6.858, 6.138], [10.498, 0.499, 10.328], [9.345, 1.273, 7.982], [4.539, 5.926, 8.203], [6.546, 1.562, 12.969], [2.402, 7.455, 7.673], [7.52, 10.005, 11.48], [9.585, 5.311, 5.47], [1.284, 9.021, 12.726], [1.55, 5.355, 11.689], [4.741, 8.423, 7.724], [1.762, 6.316, 14.832], [10.375, 0.912, 11.874], [5.104, 2.772, 8.826], [7.42, 1.094, 11.695], [5.697, 9.625, 5.647], [1.774, 3.389, 8.18], [3.171, 6.926, 9.981], [5.662, 4.224, 6.712], [0.714, 7.573, 12.467], [3.788, 7.325, 8.48], [6.752, 1.592, 10.31], [4.511, 4.553, 22.194], [8.011, 9.806, 22.212], [6.261, 1.889, 21.097], [8.011, 0.774, 20.819], [8.502, 7.216, 16.801], [7.12, 9.401, 16.655], [6.262, 8.511, 22.581], [4.512, 3.3, 20.609], [8.015, 8.555, 20.626], [1.825, 8.991, 14.296], [2.772, 8.062, 18.851], [6.259, 5.7, 22.626], [6.258, 0.454, 22.633], [1.017, 7.816, 16.698], [6.43, 1.956, 18.889], [4.706, 8.682, 18.604], [7.939, 8.104, 14.943], [5.647, 3.932, 16.153], [1.235, 2.716, 16.73], [4.511, 0.773, 20.812], [0.475, 5.783, 13.243], [0.902, 8.874, 18.496], [4.51, 9.807, 22.209], [1.01, 0.774, 20.812], [1.011, 4.554, 22.199], [7.904, 8.474, 18.374], [4.513, 8.553, 20.625], [8.046, 3.105, 18.498], [8.009, 4.553, 22.197], [8.198, 1.693, 16.865], [2.761, 0.457, 22.63], [9.354, 9.575, 15.291], [7.143, 3.772, 14.853], [6.174, 7.328, 18.876], [2.762, 7.143, 21.106], [9.757, 3.261, 22.572], [6.816, 4.361, 17.587], [4.512, 3.76, 13.74], [2.883, 1.376, 17.063], [4.824, 1.816, 13.852], [9.764, 8.513, 22.582], [6.335, 0.617, 17.345], [8.864, 6.843, 13.567], [9.572, 4.577, 18.384], [8.012, 6.028, 20.814], [9.76, 1.892, 21.101], [9.513, 9.809, 18.18], [9.762, 7.144, 21.107], [2.763, 5.702, 22.627], [6.364, 9.846, 18.956], [9.935, 7.384, 18.931], [1.308, 10.49, 17.211], [3.753, 3.255, 16.806], [2.762, 3.262, 22.564], [1.006, 3.301, 20.615], [9.762, 0.456, 22.633], [2.761, 1.89, 21.095], [8.01, 3.301, 20.612], [4.295, 10.418, 17.487], [9.761, 5.702, 22.627], [1.012, 6.026, 20.813], [10.331, 1.813, 14.774], [1.011, 8.552, 20.625], [10.083, 6.095, 17.211], [1.011, 9.808, 22.208], [6.262, 7.144, 21.105], [6.26, 3.259, 22.566], [9.852, 0.456, 16.479], [4.49, 6.371, 13.486], [7.048, 7.482, 11.419], [4.512, 6.026, 20.808], [2.761, 8.514, 22.579], [8.041, 5.85, 11.809], [1.504, 5.189, 17.584], [9.002, 3.512, 14.498], [2.647, 1.599, 14.789], [3.673, 7.888, 15.707], [5.452, 1.744, 15.805], [9.848, 2.088, 18.958], [4.253, 5.44, 15.901], [0.87, 3.396, 18.576], [2.338, 4.433, 15.927], [0.034, 10.051, 12.705], [6.68, 8.967, 13.674]]}, "structure_after_r2SCAN": {"cell_angstrom": [10.5, 10.5, 28.0], "elements": "Si O O O O O Si Si Si O O Si O O O O Si O Si O O Si Si O O O Si O O Si O O Si Si O Si O Si O O Si Si Si O O O O O Si O O O O O O O O O Si O O O Si O Si O Si O O O Si O Hf Hf Hf O O O O O O O O O O O O Hf Hf Hf O O Hf Hf Hf O Hf Hf O Hf Hf O O O O O Hf O O O Hf Hf O Hf O O O Hf O Hf O O O O O O O O Hf O O O O O O Hf Hf Hf O Hf O O O O Zr O Zr O O O O O Zr Zr O O", "tags": "111000101110100101011000000101000111100011001001010100101011011010010101222211222112211111121122212121211122111121112212211112222212212122211122111111111111", "positions_angstrom": [[6.695, 8.843, 11.977], [8.944, 5.315, 10.012], [4.366, 0.426, 9.941], [1.648, 9.165, 5.744], [3.771, 7.743, 5.367], [7.476, 1.032, 6.008], [1.52, 2.208, 13.911], [8.667, 5.42, 8.421], [5.004, 6.771, 14.914], [1.228, 1.872, 12.342], [6.534, 4.79, 12.148], [5.131, 8.196, 6.154], [6.521, 6.936, 15.297], [7.151, 5.95, 8.301], [3.136, 3.356, 7.31], [5.139, 9.032, 11.548], [9.757, 3.975, 6.398], [10.135, 4.941, 15.343], [4.71, 3.02, 7.282], [4.086, 4.819, 11.22], [2.11, 4.425, 9.378], [0.182, 9.459, 6.36], [2.316, 7.725, 6.063], [6.136, 0.165, 8.03], [9.752, 8.157, 6.023], [8.655, 4.036, 7.587], [6.038, 0.501, 6.47], [2.527, 9.493, 11.518], [9.465, 2.635, 5.593], [2.74, 5.425, 10.505], [4.958, 1.707, 6.344], [1.26, 6.576, 5.644], [10.224, 6.617, 6.208], [4.004, 10.158, 11.338], [1.632, 3.835, 14.003], [4.987, 4.969, 12.534], [2.827, 2.007, 18.754], [5.891, 5.716, 7.312], [1.317, 1.88, 8.611], [0.708, 3.971, 7.115], [5.624, 1.226, 9.251], [2.34, 7.827, 15.243], [0.189, 0.71, 8.77], [9.818, 6.382, 7.78], [9.061, 1.648, 12.033], [0.458, 9.828, 7.936], [9.933, 0.17, 5.645], [4.089, 0.764, 12.487], [9.016, 1.282, 6.361], [9.559, 4.422, 12.726], [6.062, 6.858, 6.138], [10.531, 0.441, 10.315], [9.345, 1.273, 7.982], [4.539, 5.926, 8.203], [6.708, 1.564, 12.913], [2.402, 7.455, 7.673], [7.652, 10.016, 11.382], [9.585, 5.311, 5.47], [1.443, 9.026, 12.652], [1.633, 5.356, 11.663], [4.741, 8.423, 7.724], [2.029, 6.312, 14.687], [10.508, 0.908, 11.841], [5.104, 2.772, 8.826], [7.552, 1.102, 11.624], [5.697, 9.625, 5.647], [1.774, 3.389, 8.18], [3.195, 6.945, 9.984], [5.662, 4.224, 6.712], [0.835, 7.591, 12.446], [3.788, 7.325, 8.48], [6.838, 1.624, 10.268], [4.858, 4.538, 22.008], [8.358, 9.79, 22.027], [6.608, 1.873, 20.912], [8.358, 0.758, 20.634], [8.813, 7.23, 16.63], [7.35, 9.36, 16.513], [6.609, 8.496, 22.396], [4.859, 3.284, 20.424], [8.362, 8.539, 20.441], [2.09, 9.007, 14.179], [3.11, 8.026, 18.679], [6.606, 5.685, 22.441], [6.604, 0.439, 22.448], [1.317, 7.813, 16.541], [6.761, 1.944, 18.729], [5.041, 8.647, 18.416], [8.168, 8.132, 14.815], [5.903, 3.952, 16.091], [1.532, 2.706, 16.58], [4.858, 0.757, 20.626], [0.583, 5.8, 13.216], [1.234, 8.856, 18.327], [4.857, 9.792, 22.024], [1.357, 0.758, 20.627], [1.358, 4.539, 22.014], [8.23, 8.464, 18.213], [4.86, 8.537, 20.44], [8.375, 3.098, 18.323], [8.356, 4.537, 22.012], [8.489, 1.695, 16.691], [3.108, 0.442, 22.444], [9.602, 9.592, 15.196], [7.328, 3.75, 14.736], [6.522, 7.309, 18.71], [3.109, 7.127, 20.921], [10.104, 3.246, 22.387], [7.114, 4.37, 17.487], [4.63, 3.766, 13.635], [3.201, 1.363, 16.92], [4.992, 1.828, 13.787], [10.111, 8.498, 22.397], [6.625, 0.608, 17.203], [9.041, 6.832, 13.477], [9.878, 4.568, 18.186], [8.358, 6.013, 20.628], [10.107, 1.876, 20.916], [9.833, 9.796, 18.035], [10.109, 7.129, 20.922], [3.11, 5.686, 22.442], [6.686, 9.835, 18.813], [10.269, 7.361, 18.752], [1.632, 10.481, 17.063], [4.015, 3.276, 16.687], [3.109, 3.246, 22.379], [1.353, 3.285, 20.43], [10.109, 0.441, 22.448], [3.108, 1.875, 20.91], [8.357, 3.286, 20.427], [4.596, 10.406, 17.372], [10.108, 5.686, 22.442], [1.359, 6.01, 20.628], [10.576, 1.81, 14.66], [1.358, 8.536, 20.44], [10.382, 6.087, 17.02], [1.358, 9.792, 22.023], [6.608, 7.128, 20.92], [6.607, 3.244, 22.381], [10.162, 0.462, 16.359], [4.717, 6.38, 13.352], [7.204, 7.466, 11.347], [4.859, 6.011, 20.623], [3.108, 8.498, 22.394], [8.153, 5.817, 11.757], [1.795, 5.184, 17.383], [9.182, 3.454, 14.371], [2.868, 1.624, 14.661], [3.96, 7.9, 15.548], [5.663, 1.736, 15.724], [10.183, 2.082, 18.773], [4.519, 5.451, 15.773], [1.196, 3.416, 18.4], [2.631, 4.412, 15.732], [0.206, 10.07, 12.697], [6.854, 8.966, 13.576]]}, "run_times": ["melt and quench of 2 cells with the learned potential PET-MAD, 64 runs (156 atoms): 1,876 to 5,556 s each on 4 vCPUs (AMD EPYC, Intel Xeon).", "r²SCAN relaxation, 128 runs (156 atoms): 100 to 693 s each on 16 vCPUs (AMD EPYC, Intel Xeon).", "HSE06 single point, 4 runs (156 atoms): 367 to 879 s each on 16 vCPUs (AMD EPYC, Intel Xeon)."]}